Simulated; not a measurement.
{"formula": "ZnGa2GeN4", "space_group": "I-42m", "property": "Seebeck coefficient against doping and temperature", "of": {"carriers": "electrons"}, "method": {"name": "Boltzmann equation at a constant relaxation time, on r²SCAN's bands with spin–orbit coupling", "program": "The DFT code and BoltzTraP2 26.3.1"}, "notes": ["BoltzTraP2 interpolated the bands from 203 k-points that symmetry leaves distinct, and misses further points near the edges by about 1 meV.", "Each mass is that of one parabolic band with as many electrons and the same conductivity or Seebeck coefficient.", "The values without an axis are for grains of all orientations side by side.", "While one sign of carrier conducts, the coefficient depends on how the relaxation time changes with energy, and not on its length. The second set of values has scattering in proportion to the density of states, which in doped crystals missed measurements by more, nearly always falling short, and sometimes had the wrong sign.", "The highest power factor is sought among the dopings of 10¹⁷ to 10²¹ per cm³ that give the coefficient the carriers' own sign, and leave the Fermi level within 0.5 eV of the gap.", "Doping only moves the Fermi level in the static crystal's bands, which is crude at 10²¹ per cm³. Phonon drag and polarons are left out, and whether the crystal can be so doped or so heated isn't calculated.", "The remaining notes are on the crystal's structure and ground state.", "The gap in r²SCAN is typically 20 to 30% too narrow, by our tests."], "caution": "Some of these results are doubtful; see the notes after them.", "structure": {"cell": {"a": 4.524, "c": 8.867}, "sites": [["Zn", "2a", 0, 0, 0], ["Ga", "4d", 0, 0.5, 0.25], ["Ge", "2b", 0, 0, 0.5], ["N", "8i", 0.234, 0.234, 0.3748]], "relaxed_in": "r²SCAN", "starting_structure": "a calculated one from the Alexandria database"}, "values": {"net_doping_per_cm3": [1e+18, 1e+19, 1e+20, 1e+21], "seebeck_coefficient_microvolt_per_K": {"300 K": [-277, -109, -29, null], "600 K": [-368, -182, -57, null], "900 K": [-423, -232, -85, null]}, "seebeck_coefficient_with_scattering_by_density_of_states_microvolt_per_K": {"300 K": [-228, -74, -12, null], "600 K": [-314, -134, -25, null], "900 K": [-366, -178, -41, null]}, "seebeck_coefficient_by_axis_microvolt_per_K": {"a": {"300 K": [-277, -110, -29, null], "600 K": [-368, -182, -58, null], "900 K": [-423, -232, -85, null]}, "c": {"300 K": [-277, -109, -29, null], "600 K": [-368, -182, -57, null], "900 K": [-423, -232, -84, null]}}, "conductivity_over_relaxation_time_1e18_per_ohm_m_s": {"300 K": [0.15, 1.4, 11, null], "600 K": [0.14, 1.3, 11, null], "900 K": [0.13, 1.3, 11, null]}, "conductivity_over_relaxation_time_by_axis_1e18_per_ohm_m_s": {"a": {"300 K": [0.15, 1.4, 11, null], "600 K": [0.14, 1.3, 11, null], "900 K": [0.13, 1.3, 11, null]}, "c": {"300 K": [0.15, 1.5, 12, null], "600 K": [0.14, 1.4, 11, null], "900 K": [0.13, 1.3, 11, null]}}, "fermi_level_above_the_conduction_band_bottom_eV": {"300 K": [-0.01, 0.08, 0.37, null], "600 K": [-0.09, 0.06, 0.36, null], "900 K": [-0.19, 0.01, 0.35, null]}, "conductivity_mass_in_electron_masses": {"300 K": [0.19, 0.2, 0.25, null], "600 K": [0.2, 0.21, 0.25, null], "900 K": [0.21, 0.22, 0.26, null]}, "seebeck_mass_in_electron_masses": {"300 K": [0.18, 0.19, 0.21, null], "600 K": [0.19, 0.19, 0.21, null], "900 K": [0.19, 0.2, 0.21, null]}, "highest_power_factor_over_relaxation_time_1e10_W_per_m_K2_s": {"300 K": 1.7, "600 K": 4.7, "900 K": 8.5}, "doping_at_that_power_factor_per_cm3": {"300 K": 7e+18, "600 K": 2e+19, "900 K": 4e+19}, "seebeck_coefficient_at_that_power_factor_microvolt_per_K": {"300 K": -133, "600 K": -132, "900 K": -136}, "gap_of_these_bands_eV": 2.09}, "ground_state": {"method": "r²SCAN", "program": "dft", "energy_above_hull_meV_per_atom": 6, "magnetic_order": "none"}, "notes_on_the_results": {"notes": ["The bands have a gap of 2.09 eV, against a gap of 2.09 eV without spin–orbit coupling.", "Within 0.3 eV of their bottom, the conduction bands have minima at Γ (one valley).", "A null Seebeck coefficient at one doping is where the Fermi level would lie over 0.5 eV beyond the gap, which wasn't calculated."], "on_the_method": {"known_error": "In our only tests with gaps over 1 eV in r²SCAN, on three oxides and TiCoSb, whose gaps reach 2.2 eV, it fell short of all 14 measured coefficients, typically by a third."}}, "run_times": {"this_property": ["r²SCAN+SOC single point with band energies, 3 runs (8 atoms, 5×5×5 k-mesh): from 10 s (bands at 50 k-points) to 14 s (bands at 102 k-points) on 16 vCPUs (AMD EPYC), summing to 34 s.", "r²SCAN+SOC single point with band energies (8 atoms, 5×5×5 k-mesh, bands at 7 k-points): 20 s on 4 vCPUs (AMD EPYC).", "BoltzTraP2, band interpolation and Boltzmann transport (8 atoms, 10 bands, 203 irreducible k-points): 18 s on 4 vCPUs (AMD EPYC).", "BoltzTraP2, band interpolation and search for valleys (8 atoms, 10 bands, 203 irreducible k-points): 18 s on 4 vCPUs (AMD EPYC).", "Together these used 13 vCPU-minutes."]}}